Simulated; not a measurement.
{"formula": "Hf3SnN2", "space_group": "P6_3/mmc", "property": "Bader charges", "method": {"name": "r²SCAN, with Bader's analysis of the density", "program": "our DFT code", "known_error": "In our tests on over 100 crystals, our DFT code's and VASP's mean charges of an element differed by 0.01 e in the median, and by about 0.3 e at most, in perchlorates, where our DFT code's match a calculation with all the electrons."}, "notes": ["Sites are numbered by element in the order of the structure's list, and are given only where an element's atoms differ by 0.05 e or more.", "A Bader charge is not an oxidation state: in a salt it's usually smaller, and in an alloy it also counts how the atoms share the space.", "Our own script averages the atoms' charges, and gives any maximum of the density on a bond between two like atoms of a non-metal or metalloid to those atoms.", "Electrons between the atoms, as in an electride, count as an atom's unless the density has a maximum there.", "The values leave out spin–orbit coupling."], "structure": {"cell": {"a": 3.194, "c": 20.171}, "sites": [["Hf", "2a", 0, 0, 0], ["Hf", "4f", "1/3", "2/3", 0.1307], ["Sn", "2b", 0, 0, 0.25], ["N", "4f", "1/3", "2/3", 0.5629]], "relaxed_in": "r²SCAN", "starting_structure": "a calculated one from the Open Quantum Materials Database"}, "values": {"mean_charges_e": {"Hf": 1.62, "Sn": -0.91, "N": -1.98}, "charges_of_unlike_sites_e": {"Hf1": 2.14, "Hf2": 1.36}, "mean_basin_volumes_Å3": {"Hf": 13.4, "Sn": 24.9, "N": 12.0}}, "ground_state": {"method": "r²SCAN", "program": "our DFT code", "energy_above_hull_meV_per_atom": 52, "magnetic_order": "none"}, "run_times": {"this_property": ["Our DFT code, r²SCAN single point with Bader charges (12 atoms, 768 k-points): 61 s on 4 vCPUs (Intel Xeon)."]}}